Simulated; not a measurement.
{"formula": "SmV2O6(IO3)", "space_group": "Pbcm", "property": "refractive index and optical absorption", "method": {"name": "r²SCAN by independent particles, moved to HSE06's gap, without excitons, local fields, phonons or spin–orbit coupling", "program": "our DFT code", "known_error": "We have no test with 4f electrons held in the core, and in our tests on 54 other crystals with direct gaps over 1.2 eV, it missed the refractive index measured below the gap by 3% on average."}, "notes": ["If p, d or f levels of I form a band edge, spin–orbit coupling mixes them, which can brighten a weak or forbidden transition, though not one that parity forbids. The 4f electrons of Sm are held in the core, so every transition from or to them is missing, and the real crystal can absorb light below these onsets.", "The onsets share the error of HSE06's gap. In our tests on 25 oxides of early transition metals to which it gave 2 to 4 eV, HSE06 missed the measured gap, mostly an edge of absorption, by 0.4 eV on average, and was usually too wide.", "Coordinates of k are in the reciprocal axes of the conventional cell.", "The remaining notes are on the crystal's structure and ground state.", "Sm is calculated as trivalent, with its 4f electrons held in the core, so their moment and levels are left out. Its PAW file is pslibrary's, regenerated with an added f projector that was set by agreement with VASP.", "Sm's empty 4f level may really lie below the conduction band, and narrow the gap.", "The gap in r²SCAN is usually too narrow, unless a real 4f level lies inside it.", "The ground state's values with spin–orbit coupling are our DFT code's without it, plus the changes that VASP finds in r²SCAN, since our DFT code can't add it with our PAW files that hold 4f electrons in the core."], "structure": {"cell": {"a": 6.976, "b": 14.339, "c": 7.181}, "sites": [["Sm", "4d", 0.1482, 0.0468, 0.25], ["V", "4c", 0.461, 0.25, 0], ["V", "4d", 0.1796, 0.7715, 0.25], ["I", "4d", 0.2974, 0.4457, 0.25], ["O", "4c", 0.7388, 0.25, 0], ["O", "4d", 0.0099, 0.6929, 0.25], ["O", "4d", 0.0811, 0.876, 0.25], ["O", "4d", 0.4724, 0.0009, 0.25], ["O", "4d", 0.4704, 0.7801, 0.25], ["O", "8e", 0.1732, 0.5125, 0.069], ["O", "8e", 0.3264, 0.1578, 0.0462]], "relaxed_in": "r²SCAN", "starting_structure": "a measured one from the Crystallography Open Database"}, "values": {"refractive_index_at_long_wavelengths": 2.1, "electronic_permittivity": 4.42, "refractive_index_at_589_nm": 2.17, "refractive_index_at_589_nm_by_polarisation": {"along a": 2.17, "along b": 2.21, "along c": 2.13}, "birefringence_at_long_wavelengths": 0.08, "birefringence_at_589_nm": 0.082, "abbe_number": 22, "onset_of_direct_absorption_at_1_per_μm_eV": 3.94, "onset_above_band_gap_eV": 0.08, "onset_of_direct_absorption_at_10_per_μm_eV": 4.38, "direct_absorption_at_589_nm_per_μm": 0, "efficiency_of_an_ideal_solar_cell_0.5_μm_thick_by_direct_absorption_percent": 0.1}, "ground_state": {"method": "r²SCAN", "program": "our DFT code", "energy_above_hull_meV_per_atom": 6, "magnetic_order_without_4f_moments": "none"}, "notes_on_the_results": {"notes": ["Every transition is moved up by 1.12 eV, which makes the least direct gap 3.90 eV, as in HSE06. The band gap in HSE06 is 3.85 eV, and without phonons nothing is absorbed between the two.", "The transition across r²SCAN's least direct gap, at a point near k = (0, 0, 0.33), is weak: its Kane energy 2|p|²/m is 0.03 eV, as a mean over polarisations (0.05 along a, 0.00 along b and 0.03 along c). That is summed over the 2 transitions within about 0.03 eV of the lowest. The first transition at that point whose mean Kane energy is 1 eV or more lies 1.45 eV higher.", "The polarisations' onsets lie close together: their spread, from where one reaches 1 per μm to where all do, is 0.05 eV.", "Up to 11 eV, the mean ε₂, smoothed by 0.1 eV, has a peak of 6.2 at 7.2 eV."]}, "run_times": {"this_property": ["Our DFT code, HSE06 single point with band energies (52 atoms, 18 k-points, bands at 7 k-points): 13 min on 32 vCPUs (AMD EPYC).", "Our DFT code, r²SCAN single point with independent-particle optics (52 atoms, 24 k-points, 430 bands, k·p interpolation between the k-points): 93 s on 16 vCPUs (AMD EPYC).", "Our DFT code, r²SCAN single point with independent-particle optics (52 atoms, 24 k-points, 1 k-point for the optics, 141 empty bands): 57 s on 16 vCPUs (AMD EPYC).", "Together these used 7.6 vCPU-hours."]}}